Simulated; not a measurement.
{"series": "CH3CH2NHCH3* → CH3CHNHCH3* + H*, on the clean faces of conductors", "what_changes": "the face", "about": "These values are gathered from the members' own records, and the series may have further members that aren't given here. A pair of members is compared in the methods that have both. The methods disagree on it if two put it in opposite orders, each by more than any stated margin, and it's otherwise too close to tell if one is within that margin. Signs are counted likewise. A percentage is null where the mean size is within the margin. Agreement between methods doesn't show that they're right.", "quantities": [{"quantity": "the reaction's energy, in eV", "methods_and_checks": ["Plane-wave PAW DFT. rev-vdW-DF2 made the structures and vibrations, from starts that learned potentials proposed, and r²SCAN+rVV10, optB88-vdW and RPBE are single points on those structures. optB88-vdW is close kin to rev-vdW-DF2, so their agreement shows little, and RPBE has no dispersion, so it binds large fragments too weakly. A star marks what is adsorbed. Each fragment is alone in its cell on a clean face, where a film that grows is crowded and rough. Energies are electronic, with no zero-point energy unless they say so. Against 9 binding energies of H, O and small molecules on Ru, Rh and Ir, derived from measurements, the mean absolute error was 0.33 eV (29% of the mean size) in rev-vdW-DF2, 0.49 (43%) in r²SCAN+rVV10, 0.33 (29%) in optB88-vdW and 0.29 (25%) in RPBE. In rev-vdW-DF2, all of them were too strong. RPBE's error is mostly that of NH₃ and two alkanes, which it binds too weakly or not at all. In rev-vdW-DF2, 7 differences between them of over 0.2 eV (0.61 on average) were 25% off, and 100% had the right sign. So rev-vdW-DF2 missed our pass mark (0.2 eV and 25%, with differences under 50% off and 85% right in sign). Trends between faces are barely tested. No measured case had a halogen, a precursor or a large ligand, or was on Mo or a compound."], "members": [{"member": "CoSi₂(110)", "rev-vdW-DF2": -0.11, "r²SCAN+rVV10": -0.28, "optB88-vdW": -0.08, "RPBE": 0.26}, {"member": "Ir(111)", "rev-vdW-DF2": -0.35, "r²SCAN+rVV10": -0.44, "optB88-vdW": -0.29, "RPBE": -0.2}, {"member": "NiSi(111)", "rev-vdW-DF2": -0.34, "r²SCAN+rVV10": -0.43, "optB88-vdW": -0.36, "RPBE": -0.21}, {"member": "Rh(111)", "rev-vdW-DF2": -0.22, "r²SCAN+rVV10": -0.29, "optB88-vdW": -0.13, "RPBE": -0.04}, {"member": "Ru(0001)", "rev-vdW-DF2": -0.35, "r²SCAN+rVV10": -0.42, "optB88-vdW": -0.2, "RPBE": -0.11}, {"member": "Ru(10-15)", "rev-vdW-DF2": -0.42, "r²SCAN+rVV10": -0.41, "optB88-vdW": -0.39, "RPBE": -0.39}, {"member": "δ-Ni₂Si(100)", "rev-vdW-DF2": 0.47, "r²SCAN+rVV10": 0.46, "optB88-vdW": 0.52, "RPBE": 0.64}], "agreement": {"margin": 0.05, "all methods but RPBE": {"on_each_member's_sign": {"agree": 7, "disagree": 0}, "on_each_pair's_order": {"agree": 14, "disagree": 0, "too_close_to_tell": 7}}, "all methods": {"on_each_member's_sign": {"agree": 5, "disagree": 1, "too_close_to_tell": 1}, "on_each_pair's_order": {"agree": 14, "disagree": 0, "too_close_to_tell": 7}}, "r²SCAN+rVV10 against rev-vdW-DF2": {"on_each_member's_sign": {"agree": 7, "disagree": 0}, "on_each_pair's_order": {"agree": 14, "disagree": 0, "too_close_to_tell": 7}, "mean_difference": -0.07, "mean_absolute_difference_as_percent_of_the_mean_size": 22.6, "mean_absolute_difference_in_changes_between_members_as_percent_of_their_mean_size": 22.0}, "optB88-vdW against rev-vdW-DF2": {"on_each_member's_sign": {"agree": 7, "disagree": 0}, "on_each_pair's_order": {"agree": 16, "disagree": 0, "too_close_to_tell": 5}, "mean_difference": 0.0557, "mean_absolute_difference_as_percent_of_the_mean_size": 19.0, "mean_absolute_difference_in_changes_between_members_as_percent_of_their_mean_size": 20.1}, "RPBE against rev-vdW-DF2": {"on_each_member's_sign": {"agree": 5, "disagree": 1, "too_close_to_tell": 1}, "on_each_pair's_order": {"agree": 18, "disagree": 0, "too_close_to_tell": 3}, "mean_difference": 0.181, "mean_absolute_difference_as_percent_of_the_mean_size": 56.2, "mean_absolute_difference_in_changes_between_members_as_percent_of_their_mean_size": 38.7}}}, {"quantity": "the barrier, as the rise from the reactants to the highest of them, the top and the products, in eV", "methods_and_checks": ["Plane-wave PAW DFT. rev-vdW-DF2 made the structures and vibrations, from starts that learned potentials proposed, and r²SCAN+rVV10, optB88-vdW and RPBE are single points on those structures. optB88-vdW is close kin to rev-vdW-DF2, so their agreement shows little, and RPBE has no dispersion, so it binds large fragments too weakly. A star marks what is adsorbed. Each fragment is alone in its cell on a clean face, where a film that grows is crowded and rough. Energies are electronic, with no zero-point energy unless they say so. Against 15 barriers of small molecules on Ru, Rh, Ir and NiAl, derived from measurements (three are those of functionals that match molecular beams, one of them RPBE), the mean absolute error was 0.41 eV (46% of the mean size) in rev-vdW-DF2, 0.50 (55%) in r²SCAN+rVV10, 0.35 (39%) in optB88-vdW and 0.16 (18%) in RPBE. On average rev-vdW-DF2 put the 7 from the gas 0.56 eV (77%) too low, the 5 splittings on the surface 0.29 eV (31%) too low and the 3 recombinations 0.28 eV (22%) too high. In rev-vdW-DF2, 29 differences between them of over 0.2 eV (0.87 on average) were 58% off, and 86% had the right sign. So rev-vdW-DF2 missed our pass mark (0.2 eV and 25%, with differences under 50% off and 85% right in sign). RPBE met it. Trends between faces are barely tested. No measured case had a halogen, a precursor or a large ligand, or was on Mo or a silicide."], "members": [{"member": "CoSi₂(110)", "rev-vdW-DF2": 0.92, "r²SCAN+rVV10": 0.85, "optB88-vdW": 1.03, "RPBE": 1.23}, {"member": "Ir(111)", "rev-vdW-DF2": 0.7, "r²SCAN+rVV10": 0.67, "optB88-vdW": 0.82, "RPBE": 0.81}, {"member": "NiSi(111)", "note": "In DFT a rough band between a minimum of the reactants and one of the products showed no saddle above both, so the top is the highest minimum on it. ", "rev-vdW-DF2": 1.27, "r²SCAN+rVV10": 1.39, "optB88-vdW": 1.25, "RPBE": 1.15}, {"member": "Rh(111)", "rev-vdW-DF2": 0.63, "r²SCAN+rVV10": 0.63, "optB88-vdW": 0.74, "RPBE": 0.76}, {"member": "Ru(0001)", "rev-vdW-DF2": 0.55, "r²SCAN+rVV10": 0.57, "optB88-vdW": 0.67, "RPBE": 0.67}, {"member": "Ru(10-15)", "rev-vdW-DF2": 0.44, "r²SCAN+rVV10": 0.51, "optB88-vdW": 0.52, "RPBE": 0.55}, {"member": "δ-Ni₂Si(100)", "rev-vdW-DF2": 1.09, "r²SCAN+rVV10": 1.12, "optB88-vdW": 1.22, "RPBE": 1.19}], "agreement": {"margin": 0.05, "all methods but RPBE": {"on_each_member's_sign": {"agree": 7, "disagree": 0}, "on_each_pair's_order": {"agree": 19, "disagree": 0, "too_close_to_tell": 2}}, "all methods": {"on_each_member's_sign": {"agree": 7, "disagree": 0}, "on_each_pair's_order": {"agree": 17, "disagree": 1, "too_close_to_tell": 3}}, "r²SCAN+rVV10 against rev-vdW-DF2": {"on_each_member's_sign": {"agree": 7, "disagree": 0}, "on_each_pair's_order": {"agree": 20, "disagree": 0, "too_close_to_tell": 1}, "mean_difference": 0.02, "mean_absolute_difference_as_percent_of_the_mean_size": 6.1, "mean_absolute_difference_in_changes_between_members_as_percent_of_their_mean_size": 20.7}, "optB88-vdW against rev-vdW-DF2": {"on_each_member's_sign": {"agree": 7, "disagree": 0}, "on_each_pair's_order": {"agree": 20, "disagree": 0, "too_close_to_tell": 1}, "mean_difference": 0.0929, "mean_absolute_difference_as_percent_of_the_mean_size": 12.3, "mean_absolute_difference_in_changes_between_members_as_percent_of_their_mean_size": 14.0}, "RPBE against rev-vdW-DF2": {"on_each_member's_sign": {"agree": 7, "disagree": 0}, "on_each_pair's_order": {"agree": 17, "disagree": 1, "too_close_to_tell": 3}, "mean_difference": 0.109, "mean_absolute_difference_as_percent_of_the_mean_size": 17.9, "mean_absolute_difference_in_changes_between_members_as_percent_of_their_mean_size": 35.2}}}]}